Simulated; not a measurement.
{"formula": "Rb2HgPdBr6", "space_group": "I4/mmm", "property": "refractive index and optical absorption", "method": {"name": "r²SCAN+rVV10 by independent particles, moved to HSE06's gap, without excitons, local fields, phonons or spin–orbit coupling", "program": "dft", "known_error": "In our tests on 54 crystals with direct gaps over 1.2 eV, it missed the refractive index measured below the gap by 3% on average, while Abbe numbers were about a quarter too high, and absorption near the edge was often only half the measured."}, "notes": ["If p, d or f levels of Hg form a band edge, spin–orbit coupling mixes them, which can shrink the spread between polarisations.", "The onsets share the error of HSE06's gap. In our tests on nine compounds of Pd, Pt or Ir without moments, none an oxide, fluoride or chloride, HSE06 missed the measured gap by 0.3 eV on average, either way.", "Coordinates of k are in the reciprocal axes of the conventional cell."], "caution": "The crystal's structure or ground state is in some doubt; see the notes after the results.", "structure": {"cell": {"a": 7.708, "c": 10.863}, "sites": [["Rb", "4d", 0, 0.5, 0.25], ["Hg", "2a", 0, 0, 0], ["Pd", "2b", 0, 0, 0.5], ["Br", "4e", 0, 0, 0.2307], ["Br", "8h", 0.274, 0.274, 0]], "relaxed_in": "r²SCAN+rVV10", "starting_structure": "a calculated one, made by putting other elements into a structure from the Materials Project or the Crystallography Open Database and relaxing it with the learned potential PET-OMat"}, "values": {"refractive_index_at_long_wavelengths": 2.47, "electronic_permittivity": 6.12, "refractive_index_at_589_nm": 2.86, "refractive_index_at_589_nm_by_polarisation": {"across c": 3.42, "along c": 2.04}, "birefringence_at_long_wavelengths": 0.441, "birefringence_at_589_nm": 1.38, "abbe_number": null, "onset_of_direct_absorption_at_1_per_μm_eV": 1.74, "onset_above_band_gap_eV": 0.23, "onset_of_direct_absorption_at_10_per_μm_eV": 1.75, "direct_absorption_at_589_nm_per_μm": 29, "efficiency_of_an_ideal_solar_cell_0.5_μm_thick_by_direct_absorption_percent": 23.8}, "ground_state": {"method": "r²SCAN+rVV10", "program": "dft", "energy_above_hull_meV_per_atom": 19, "magnetic_order": "none"}, "notes_on_the_results": {"notes": ["Every transition is moved up by 0.82 eV, which makes the least direct gap 1.74 eV, as in HSE06. The band gap in HSE06 is 1.51 eV, and without phonons nothing is absorbed between the two.", "The transition across r²SCAN+rVV10's least direct gap, at the zone-boundary point k = (0.5, 0.5, 0.5), is allowed: its Kane energy 2|p|²/m is 2.92 eV, as a mean over polarisations (0.00 across c and 8.8 along c).", "Some polarisation reaches 1 per μm at 1.74 eV, and at 1.93 eV all of them do, a spread of 0.19 eV. By axis, it is first reached at 1.93 eV across c and 1.74 eV along c.", "Up to 9 eV, the mean ε₂, smoothed by 0.1 eV, has peaks of 7.3 at 2.1 eV, 6.2 at 3.2 eV, 3.6 at 4.5 eV and 0.83 at 5.7 eV.", "Light of 589 nm lies above the direct gap, so the index there is the real part of a complex one, which we haven't tested and which can change fast with the wavelength. The mean index doesn't rise from 656 nm to 486, where it is 3.15 and 2.29, so it has no Abbe number.", "Sunlight (AM1.5G) offers 28.6 mA/cm² above the band gap of 1.51 eV, of which a film 500 nm thick on a mirror, with no reflection at its front, absorbs 21.4 by direct transitions. With only the radiative loss of a perfect absorber with that gap, a film's efficiency would be 23.8%.", "The remaining notes are on the crystal's structure and ground state.", "In our tests on compounds of Rh, Ir, Pd, Pt or Au with oxygen or a halogen, so narrow a gap in r²SCAN+rVV10 was typically 45 to 65% narrower than HSE06's, which may itself be too wide."]}, "run_times": {"this_property": ["HSE06 single point with band energies (10 atoms, 75 k-points, bands at 5 k-points): 34 s on 16 vCPUs (Intel Xeon 6975P-C).", "r²SCAN+rVV10 single point with independent-particle optics (10 atoms, 5×5×5 k-mesh, 111 bands, k·p interpolation between the k-points): 84 s on 4 vCPUs (Intel Xeon).", "r²SCAN+rVV10 single point with independent-particle optics (10 atoms, 5×5×5 k-mesh, 1 k-point for the optics, 22 empty bands): 39 s on 4 vCPUs (Intel Xeon).", "Together these used 17 vCPU-minutes."]}}